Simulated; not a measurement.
{"formula": "C22H14F2", "space_group": "P-1", "property": "band gap", "method": {"name": "HSE06, without phonons or spin–orbit coupling, but for the values that name the coupling", "program": "dft", "known_error": ""}, "notes": ["Coordinates of k are in the reciprocal axes of the conventional cell."], "structure": {"cell": {"a": 8.346, "b": 9.147, "c": 11.003, "alpha": 87.93, "beta": 75.76, "gamma": 64.34}, "sites": [["C", "2i", 0.0148, 0.2693, 0.3254], ["C", "2i", 0.0231, 0.8216, 0.4044], ["C", "2i", 0.0265, 0.2452, 0.7866], ["C", "2i", 0.041, 0.2439, 0.1969], ["C", "2i", 0.07, 0.804, 0.2726], ["C", "2i", 0.1191, 0.2073, 0.5221], ["C", "2i", 0.153, 0.1774, 0.3845], ["C", "2i", 0.1711, 0.2794, 0.717], ["C", "2i", 0.2057, 0.1228, 0.1299], ["C", "2i", 0.2215, 0.2618, 0.5813], ["C", "2i", 0.2658, 0.3311, 0.7826], ["C", "2i", 0.3168, 0.0547, 0.3131], ["C", "2i", 0.322, 0.3995, 0.3073], ["C", "2i", 0.318, 0.8173, 0.8116], ["C", "2i", 0.3447, 0.0265, 0.1849], ["C", "2i", 0.3698, 0.2996, 0.5175], ["C", "2i", 0.3853, 0.3947, 0.1777], ["C", "2i", 0.3832, 0.8097, 0.6819], ["C", "2i", 0.4096, 0.3619, 0.7194], ["C", "2i", 0.4355, 0.2958, 0.3788], ["C", "2i", 0.436, 0.715, 0.8789], ["C", "2i", 0.4608, 0.3445, 0.5874], ["H", "2i", -0.0055, 0.258, 0.8885], ["H", "2i", 0.0645, 0.6833, 0.8497], ["H", "2i", 0.0986, 0.8624, 0.4512], ["H", "2i", 0.1132, 0.6349, 0.6204], ["H", "2i", 0.181, 0.83, 0.2194], ["H", "2i", 0.1819, 0.4841, 0.3531], ["H", "2i", 0.1795, 0.9025, 0.8595], ["H", "2i", 0.2227, 0.3436, 0.8847], ["H", "2i", 0.2929, 0.891, 0.6278], ["H", "2i", 0.2985, 0.4751, 0.1217], ["H", "2i", 0.4243, 0.9812, 0.3581], ["H", "2i", 0.4711, 0.9323, 0.1286], ["H", "2i", 0.4264, 0.6293, 0.4625], ["H", "2i", 0.4836, 0.4, 0.7695], ["F", "2i", 0.2319, 0.0959, 0.0046], ["F", "2i", 0.3745, 0.7212, 1.0057]], "relaxed_in": "r²SCAN+rVV10", "starting_structure": "a measured one from the Crystallography Open Database"}, "values": {"band_gap_eV": 3.78, "gap_type": "indirect", "valence_top_at": "zone-boundary point k = (0.5, 0.5, 0.5)", "conduction_bottom_at": "zone-boundary point k = (0, 0.5, −0.5)", "least_direct_gap_eV": 3.85, "least_direct_gap_at": "zone-boundary point k = (0, 0.5, −0.5)", "band_gap_with_spin_orbit_eV": 3.78}, "ground_state": {"method": "r²SCAN+rVV10", "program": "dft", "energy_above_hull_meV_per_atom": 194, "band_gap_eV": 3.11, "magnetic_order": "none"}, "notes_on_the_results": {"notes": ["Spin–orbit coupling doesn't change the gap in r²SCAN on this structure, and so is taken not to change HSE06's.", "The remaining notes are on the crystal's structure and ground state.", "Its volume ends 7% smaller than in the measured structure from which it began. The calculation leaves out thermal and zero-point expansion."]}, "run_times": {"this_property": ["HSE06 single point with band energies (76 atoms, 12 k-points, bands at 6 k-points): 73 s on 32 vCPUs (Intel Xeon).", "r²SCAN single point, 2 runs (76 atoms): 20 s (18 k-points) and 27 s (60 k-points) on 16 vCPUs (Intel Xeon).", "r²SCAN single point with band energies, 3 runs (76 atoms, 18 k-points): from 30 s (bands at 29 k-points) to 37 s (bands at 15 k-points) on 16 vCPUs (Intel Xeon), summing to 1.7 min.", "r²SCAN+SOC single point with band energies (76 atoms, 18 k-points, with a search for the band edges over many further k-points): 48 s on 16 vCPUs (Intel Xeon).", "Together these used 91 vCPU-minutes.", "Of these, the runs added for a study of the band edges with spin–orbit coupling (methods run: r²SCAN, r²SCAN+SOC) used 52 vCPU-minutes.", "A calculation may also rest on runs that weren't added for it."]}}